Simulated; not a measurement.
{"material": "amorphous Al₀.₇Y₀.₃O₁.₅ on monolayer WSe₂", "family": "amorphous insulators on monolayer channels", "design": {"channel": "WSe2", "host": "Al", "guest": "Y", "share": 0.3, "nitrogen": 0}, "what": "one periodic stack of amorphous Al₀.₇Y₀.₃O₁.₅ and monolayer WSe₂, with two interfaces", "formula": "Al38W12Y16H8O85Se24", "method": "A stack is periodic, with one perfect trigonal prismatic sheet of 12 formula units between the two faces of a film of the insulator. The film was melted and quenched alone by the learned potential PET-MAD, with every mass set to 25 u, and four hydrogens on each face, which extra anions balance (two H₂O in an oxide). Restraints kept it within 21 Å, the anions apart, and each hydrogen on an anion near its face. That potential, with D3's dispersion, laid the sheet on the film and set the stack's height. Then r²SCAN+rVV10 relaxed its atoms for up to about eight steps at Γ, and r²SCAN at one other k-point lined up the sheet and the film's middle by the potentials at their atoms. The insulator's edges are medians over 6 cells of the glass alone, which PET-MAD quenched and r²SCAN relaxed. They are from PBE0 with 1/ε∞ of exact exchange, in one snapshot of PET-MAD's zero-point and 300 K vibrations. The sheet is cut from the 2H crystal, as r²SCAN+rVV10 relaxes that. Its edges are the free sheet's in HSE06, each moved as spin–orbit coupling moves r²SCAN's. The code is our DFT code, but for the crystal, the spin–orbit shifts and the glass's ε∞, which are VASP's.", "check_against_measurements": {"summary": "This method failed its check, against 20 barriers for holes by photoemission on MoS₂ and WS₂ of one or more layers. A change of insulator was 1.31 eV off (root mean square), where 0.5 was allowed and predicting no change gives 1.28. The values were 1.0 eV off, and the worst, one each of TiO₂ and ZnO, 2.5 eV. Three changes of channel on silica were 0.95 eV off, against 0.57. Six conduction edges by internal photoemission were from 0.4 eV too low to 1.4 eV too high. These figures are from before hydrogen was tethered to the anions in the melt. The channel's gap, which the barrier for electrons subtracts, is unchecked, as are the density, the permittivity and the bonds.", "properties": {}}, "caveats": ["The barriers rest on the dipoles of the film's faces, which the potential and the assumed amount of hydrogen set, and the standard errors leave that out. The potential feels no long-range field, and nothing keeps a film unpolarised. So a stack's barriers are for the film's middle, between faces whose own can differ by 2 eV. An insulator that is grown on a sheet may meet it quite differently, and its screening of the sheet's gap isn't included.", "A stack has a gap if r²SCAN gives it over 0.3 eV at its one k-point. The others are averaged in, and the mean is unsound if they are the majority.", "By our own rule, a cell is partly crystallised if its cations' strongest Bragg peak is over half a perfect crystal's. Glassy ones have 0.15 to 0.4 of it, and some lie between.", "The hybrid's gaps of these glasses can miss those of real films by about 2 eV either way. Silica's is 9.9 eV against a measured 8.9 (Afanas'ev and Stesmans, 2000).", "The quick quench leaves defects in some films, such as molecules of water, or silicon with under four anions."], "this_stack": {"electron_barrier_ev": 1.977, "hole_barrier_ev": 2.842, "r2scan_gap_at_one_k_point_ev": 2.174}, "mean_of_all_stacks": {"electron_barrier_ev": 1.811, "hole_barrier_ev": 3.004, "percent_with_a_gap": 100.0}, "partly_crystallised": false, "strongest_bragg_peak_of_the_cations": 0.172, "closest_pair_across_without_hydrogen": {"atoms": "Se–O", "angstrom": 2.9}, "hydrogens_on_no_anion": 0, "oxygens_with_two_or_more_hydrogens": 0, "quench_ps": 14.4, "structure_from_learned_potential": {"lattice_angstrom": [[11.424, 0.0, 0.0], [-5.712, 9.894, 0.0], [0.0, 0.0, 24.186]], "sites_fractional": [["W", 0.1906, 0.6607, 0.0704], ["Se", 0.8581, 0.3285, 0.0007], ["Se", 0.8559, 0.3284, 0.1393], ["W", 0.3591, 0.9961, 0.07], ["Se", 0.024, 0.6618, 0.0017], ["Se", 0.0205, 0.6575, 0.1375], ["W", 0.1921, 0.1646, 0.0706], ["Se", 0.8589, 0.8283, 0.0029], ["Se", 0.858, 0.8292, 0.1396], ["W", 0.3581, 0.4953, 0.0709], ["Se", 0.0241, 0.1632, 0.0023], ["Se", 0.0248, 0.1635, 0.1398], ["W", 0.524, 0.8283, 0.0701], ["Se", 0.1914, 0.495, 0.0016], ["Se", 0.1911, 0.4948, 0.1397], ["W", 0.5247, 0.3283, 0.0703], ["Se", 0.1907, 0.9955, 0.0022], ["Se", 0.1932, 0.9984, 0.1383], ["W", 0.6912, 0.6623, 0.0709], ["Se", 0.3587, 0.3298, 0.0021], ["Se", 0.3591, 0.3291, 0.1396], ["W", 0.8584, 0.9958, 0.0709], ["Se", 0.5248, 0.6617, 0.0019], ["Se", 0.5245, 0.6631, 0.1393], ["W", 0.691, 0.1629, 0.0698], ["Se", 0.357, 0.8274, 0.0015], ["Se", 0.3576, 0.8288, 0.1387], ["W", 0.8551, 0.4929, 0.0695], ["Se", 0.5245, 0.1623, 0.0007], ["Se", 0.5245, 0.1619, 0.1385], ["W", 0.024, 0.8286, 0.0709], ["Se", 0.6899, 0.4962, 0.0011], ["Se", 0.6905, 0.4945, 0.1395], ["W", 0.0237, 0.3296, 0.0707], ["Se", 0.6917, 0.9949, 0.0018], ["Se", 0.6905, 0.9959, 0.1383], ["Al", 0.6539, 0.3452, 0.615], ["O", 0.0166, 0.8721, 0.7935], ["O", 0.8957, 0.4906, 0.3568], ["O", 0.165, 0.1655, 0.788], ["O", 0.9761, 0.3789, 0.749], ["O", 0.9052, 0.1964, 0.2892], ["O", 0.6232, 0.963, 0.2688], ["Al", 0.7901, 0.0284, 0.2936], ["O", 0.1596, 0.9069, 0.7067], ["O", 0.9749, 0.4906, 0.6639], ["Al", 0.3752, 0.0867, 0.5636], ["O", 0.7266, 0.8062, 0.9028], ["Al", 0.1976, 0.9108, 0.372], ["O", 0.9387, 0.3871, 0.5214], ["Y", 0.5115, 0.8836, 0.353], ["Y", 0.289, 0.667, 0.7738], ["O", 0.1332, 0.5015, 0.8457], ["O", 0.2578, 0.2798, 0.3899], ["O", 0.8258, 0.8963, 0.2725], ["O", 0.4688, 0.0824, 0.506], ["O", 0.3231, 0.3846, 0.5933], ["O", 0.1142, 0.2738, 0.6893], ["Al", 0.9377, 0.5152, 0.7363], ["O", 0.5736, 0.7202, 0.3297], ["Al", 0.1482, 0.8408, 0.7744], ["O", 0.7135, 0.291, 0.4485], ["O", 0.6823, 0.6291, 0.5586], ["Al", 0.2566, 0.2726, 0.5329], ["O", 0.8043, 0.4758, 0.5826], ["O", 0.7444, 0.7626, 0.6596], ["O", 0.7484, 0.9608, 0.5824], ["Al", 0.7154, 0.0815, 0.6092], ["O", 0.6507, 0.2837, 0.6842], ["O", 0.282, 0.349, 0.8814], ["Al", 0.2791, 0.9413, 0.2746], ["Al", 0.0021, 0.0144, 0.8097], ["O", 0.2936, 0.0214, 0.4237], ["O", 0.8804, 0.4812, 0.8138], ["O", 0.2744, 0.5563, 0.3163], ["O", 0.9026, 0.8808, 0.5492], ["Y", 0.9102, 0.7808, 0.7083], ["O", 0.4019, 0.648, 0.8487], ["O", 0.8457, 0.142, 0.5081], ["O", 0.2516, 0.1548, 0.6498], ["O", 0.1563, 0.3308, 0.4923], ["O", 0.0704, 0.1697, 0.5703], ["Al", 0.284, 0.2029, 0.3314], ["O", 0.3381, 0.1163, 0.8667], ["Al", 0.8195, 0.9665, 0.5126], ["O", 0.755, 0.9975, 0.3657], ["Al", 0.0952, 0.1462, 0.6405], ["Al", 0.7394, 0.5, 0.7992], ["Al", 0.3297, 0.6616, 0.4616], ["O", 0.3503, 0.5402, 0.422], ["O", 0.1423, 0.8074, 0.2419], ["O", 0.7048, 0.2911, 0.2923], ["Al", 0.4049, 0.3254, 0.6376], ["O", 0.8251, 0.7881, 0.3767], ["Y", 0.6082, 0.7811, 0.8286], ["Y", 0.1529, 0.7529, 0.645], ["Al", 0.0954, 0.6708, 0.5032], ["Y", 0.1141, 0.3617, 0.2831], ["Al", 0.3596, 0.9416, 0.4675], ["Y", 0.8307, 0.4901, 0.2684], ["O", 0.9563, 0.7335, 0.6226], ["O", 0.5748, 0.0967, 0.365], ["O", 0.2122, 0.8449, 0.5071], ["Al", 0.2368, 0.1943, 0.8568], ["O", 0.6106, 0.9756, 0.8531], ["Y", 0.0754, 0.9375, 0.4936], ["Al", 0.012, 0.2751, 0.5375], ["O", 0.5068, 0.7881, 0.748], ["O", 0.9669, 0.9903, 0.6636], ["O", 0.592, 0.3415, 0.796], ["Al", 0.2742, 0.4774, 0.8478], ["Y", 0.8073, 0.2602, 0.3697], ["O", 0.4779, 0.2401, 0.5984], ["O", 0.4396, 0.0642, 0.2591], ["Y", 0.2856, 0.5566, 0.6002], ["Al", 0.845, 0.8975, 0.6147], ["O", 0.0452, 0.5242, 0.2643], ["Al", 0.5263, 0.2912, 0.7311], ["O", 0.7393, 0.6012, 0.2941], ["O", 0.81, 0.5653, 0.7317], ["O", 0.9458, 0.0034, 0.4536], ["O", 0.4253, 0.1093, 0.7311], ["O", 0.06, 0.7643, 0.3948], ["Al", 0.4938, 0.801, 0.6771], ["O", 0.3997, 0.3355, 0.7139], ["Al", 0.1884, 0.3697, 0.4215], ["O", 0.2781, 0.4582, 0.7732], ["Al", 0.6156, 0.6206, 0.6268], ["Y", 0.4843, 0.0556, 0.8165], ["O", 0.6809, 0.1307, 0.7712], ["Y", 0.4959, 0.2645, 0.4393], ["O", 0.4578, 0.2585, 0.3433], ["Al", 0.2404, 0.3093, 0.7412], ["O", 0.8403, 0.988, 0.7999], ["O", 0.246, 0.1089, 0.532], ["Al", 0.301, 0.0449, 0.6784], ["O", 0.6166, 0.5038, 0.4219], ["O", 0.4946, 0.6702, 0.6349], ["Y", 0.8359, 0.6109, 0.4084], ["Al", 0.8031, 0.9084, 0.4121], ["O", 0.8274, 0.1863, 0.6641], ["O", 0.296, 0.8661, 0.8049], ["Al", 0.9685, 0.3897, 0.8244], ["O", 0.7118, 0.6297, 0.8257], ["Y", 0.1246, 0.6041, 0.3594], ["O", 0.1573, 0.607, 0.4521], ["O", 0.0693, 0.0615, 0.8802], ["O", 0.9374, 0.6721, 0.4998], ["O", 0.0884, 0.6772, 0.744], ["O", 0.6954, 0.2101, 0.5761], ["Y", 0.4243, 0.5056, 0.3403], ["Al", 0.7324, 0.7409, 0.3151], ["Al", 0.9915, 0.3324, 0.6793], ["Al", 0.7726, 0.2533, 0.5088], ["O", 0.2042, 0.023, 0.3177], ["O", 0.5835, 0.4579, 0.6427], ["O", 0.4076, 0.8303, 0.4363], ["Al", 0.8477, 0.6488, 0.5654], ["O", 0.89, 0.2324, 0.8544], ["O", 0.5862, 0.9862, 0.6604], ["O", 0.3163, 0.9652, 0.6178], ["Y", 0.5402, 0.581, 0.4886], ["O", 0.31, 0.7089, 0.671], ["Al", 0.5379, 0.1775, 0.3107], ["Al", 0.6746, 0.1448, 0.7021], ["O", 0.6897, 0.8378, 0.4684], ["O", 0.1148, 0.6193, 0.5701], ["Al", 0.9602, 0.4652, 0.5893], ["O", 0.0602, 0.3697, 0.3781], ["O", 0.2877, 0.8449, 0.3326], ["O", 0.4158, 0.3576, 0.4954], ["O", 0.052, 0.3727, 0.6045], ["O", 0.2742, 0.313, 0.2833], ["Al", 0.7694, 0.0898, 0.8217], ["O", 0.3886, 0.6408, 0.524], ["H", 0.1041, 0.8251, 0.2098], ["H", 0.5903, 0.0137, 0.2484], ["H", 0.1084, 0.6034, 0.2433], ["H", 0.9172, 0.9189, 0.2642], ["H", 0.7604, 0.6797, 0.8584], ["H", 0.291, 0.0433, 0.8928], ["H", 0.7566, 0.8954, 0.9169], ["H", 0.024, 0.0915, 0.9055]]}, "structure_after_r2scan": {"lattice_angstrom": [[11.424, 0.0, 0.0], [-5.712, 9.894, 0.0], [0.0, 0.0, 24.186]], "sites_fractional": [["W", 0.2426, 0.6626, 0.0681], ["Se", 0.9089, 0.3288, 0.9983], ["Se", 0.9064, 0.3284, 0.1377], ["W", 0.4099, 0.9954, 0.0681], ["Se", 0.0753, 0.6622, 0.9987], ["Se", 0.0742, 0.6594, 0.1358], ["W", 0.2434, 0.1649, 0.069], ["Se", 0.9077, 0.828, 0.9998], ["Se", 0.9082, 0.8293, 0.138], ["W", 0.4086, 0.4949, 0.0697], ["Se", 0.0751, 0.1646, 0.0012], ["Se", 0.0749, 0.1631, 0.1381], ["W", 0.5745, 0.8281, 0.0683], ["Se", 0.2426, 0.4955, 0.9998], ["Se", 0.2413, 0.4963, 0.1383], ["W", 0.5737, 0.3277, 0.0689], ["Se", 0.2413, 0.996, 0.0001], ["Se", 0.2436, 0.9973, 0.1364], ["W", 0.7408, 0.663, 0.069], ["Se", 0.4093, 0.3301, 0.9996], ["Se", 0.409, 0.3286, 0.139], ["W", 0.9079, 0.9954, 0.0688], ["Se", 0.5737, 0.6605, 0.9996], ["Se", 0.5748, 0.6631, 0.1385], ["W", 0.7423, 0.1628, 0.0679], ["Se", 0.4089, 0.8285, 0.9986], ["Se", 0.4082, 0.829, 0.1376], ["W", 0.9081, 0.494, 0.0675], ["Se", 0.5753, 0.1629, 0.9988], ["Se", 0.5757, 0.1612, 0.1374], ["W", 0.0743, 0.8282, 0.0686], ["Se", 0.7401, 0.4957, 0.9997], ["Se", 0.7425, 0.4951, 0.1375], ["W", 0.0741, 0.3305, 0.069], ["Se", 0.7416, 0.995, 0.9991], ["Se", 0.7413, 0.9961, 0.1372], ["Al", 0.6428, 0.3422, 0.6163], ["O", 0.0077, 0.8724, 0.795], ["O", 0.8783, 0.5008, 0.3583], ["O", 0.1559, 0.1645, 0.7882], ["O", 0.9687, 0.378, 0.7506], ["O", 0.8901, 0.2004, 0.2929], ["O", 0.6104, 0.9739, 0.2671], ["Al", 0.7746, 0.032, 0.2937], ["O", 0.1477, 0.9045, 0.7077], ["O", 0.966, 0.4891, 0.6654], ["Al", 0.3638, 0.084, 0.5641], ["O", 0.7311, 0.8012, 0.9026], ["Al", 0.1831, 0.9185, 0.3722], ["O", 0.9265, 0.3836, 0.5228], ["Y", 0.4939, 0.8857, 0.35], ["Y", 0.2779, 0.6647, 0.7762], ["O", 0.1236, 0.4994, 0.8477], ["O", 0.226, 0.2847, 0.383], ["O", 0.807, 0.8998, 0.2707], ["O", 0.458, 0.0816, 0.5061], ["O", 0.3166, 0.3859, 0.5922], ["O", 0.1063, 0.2746, 0.6899], ["Al", 0.9285, 0.5132, 0.738], ["O", 0.5559, 0.7244, 0.3275], ["Al", 0.1382, 0.8394, 0.7756], ["O", 0.7029, 0.2892, 0.4498], ["O", 0.6711, 0.6269, 0.5593], ["Al", 0.2436, 0.2696, 0.5327], ["O", 0.7934, 0.4731, 0.5841], ["O", 0.7336, 0.7607, 0.6604], ["O", 0.7377, 0.9578, 0.5832], ["Al", 0.7041, 0.0777, 0.6106], ["O", 0.6377, 0.2796, 0.6855], ["O", 0.2713, 0.346, 0.884], ["Al", 0.2569, 0.9463, 0.2735], ["Al", 0.9917, 0.0145, 0.809], ["O", 0.2839, 0.0251, 0.4241], ["O", 0.8691, 0.477, 0.8154], ["O", 0.2583, 0.561, 0.3204], ["O", 0.8922, 0.8791, 0.5495], ["Y", 0.8973, 0.7778, 0.7101], ["O", 0.3926, 0.6455, 0.8522], ["O", 0.8347, 0.1382, 0.5086], ["O", 0.2416, 0.154, 0.6501], ["O", 0.1435, 0.3302, 0.4926], ["O", 0.0617, 0.1696, 0.5709], ["Al", 0.2693, 0.2102, 0.3291], ["O", 0.3237, 0.1118, 0.8671], ["Al", 0.8068, 0.9618, 0.5125], ["O", 0.7351, 0.9924, 0.365], ["Al", 0.0853, 0.1454, 0.6412], ["Al", 0.7291, 0.4983, 0.8], ["Al", 0.3195, 0.6644, 0.4614], ["O", 0.3384, 0.5406, 0.4234], ["O", 0.1139, 0.8134, 0.2428], ["O", 0.6875, 0.2967, 0.2931], ["Al", 0.3952, 0.3245, 0.6375], ["O", 0.8034, 0.7824, 0.3738], ["Y", 0.597, 0.7808, 0.832], ["Y", 0.1416, 0.7501, 0.6471], ["Al", 0.0862, 0.672, 0.5051], ["Y", 0.1012, 0.3618, 0.2904], ["Al", 0.3482, 0.9424, 0.4671], ["Y", 0.8128, 0.4962, 0.2706], ["O", 0.9443, 0.7311, 0.6244], ["O", 0.5576, 0.1, 0.3647], ["O", 0.2032, 0.8456, 0.5079], ["Al", 0.2255, 0.1924, 0.8576], ["O", 0.6, 0.9748, 0.8548], ["Y", 0.0641, 0.9358, 0.4933], ["Al", 0.0002, 0.2726, 0.5385], ["O", 0.4965, 0.7843, 0.7506], ["O", 0.9571, 0.9898, 0.6645], ["O", 0.5811, 0.3397, 0.7973], ["Al", 0.2646, 0.4752, 0.8501], ["Y", 0.7932, 0.2665, 0.3697], ["O", 0.4677, 0.2389, 0.5982], ["O", 0.4191, 0.0694, 0.2588], ["Y", 0.2744, 0.5554, 0.6009], ["Al", 0.8356, 0.8956, 0.6154], ["O", 0.0261, 0.519, 0.2664], ["Al", 0.5148, 0.289, 0.7326], ["O", 0.7106, 0.6021, 0.2849], ["O", 0.8007, 0.5619, 0.7325], ["O", 0.9299, 0.996, 0.4525], ["O", 0.4114, 0.1075, 0.7328], ["O", 0.0473, 0.7756, 0.3991], ["Al", 0.4825, 0.7975, 0.6795], ["O", 0.39, 0.3348, 0.7142], ["Al", 0.1718, 0.3768, 0.4224], ["O", 0.2693, 0.456, 0.7756], ["Al", 0.6044, 0.6187, 0.6275], ["Y", 0.4727, 0.0535, 0.8178], ["O", 0.6706, 0.1299, 0.7726], ["Y", 0.4874, 0.2617, 0.4397], ["O", 0.4405, 0.2624, 0.3449], ["Al", 0.2317, 0.3092, 0.7419], ["O", 0.8289, 0.9862, 0.8004], ["O", 0.2342, 0.1061, 0.5327], ["Al", 0.2888, 0.0427, 0.6794], ["O", 0.6051, 0.5048, 0.4233], ["O", 0.4831, 0.6679, 0.6362], ["Y", 0.8238, 0.6183, 0.4133], ["Al", 0.7853, 0.9036, 0.411], ["O", 0.8169, 0.1843, 0.6654], ["O", 0.2864, 0.8641, 0.8057], ["Al", 0.9592, 0.3876, 0.8258], ["O", 0.7019, 0.6303, 0.8237], ["Y", 0.1081, 0.6105, 0.3605], ["O", 0.1461, 0.6096, 0.4525], ["O", 0.0527, 0.0657, 0.8804], ["O", 0.9275, 0.6712, 0.5022], ["O", 0.0787, 0.6753, 0.7459], ["O", 0.684, 0.2059, 0.5774], ["Y", 0.4124, 0.5098, 0.3398], ["Al", 0.7136, 0.7425, 0.3114], ["Al", 0.9818, 0.3314, 0.6805], ["Al", 0.7608, 0.2488, 0.51], ["O", 0.188, 0.0299, 0.3181], ["O", 0.5736, 0.4566, 0.6433], ["O", 0.3951, 0.8316, 0.4345], ["Al", 0.8361, 0.646, 0.5673], ["O", 0.8815, 0.2292, 0.8557], ["O", 0.5759, 0.9827, 0.6627], ["O", 0.3054, 0.9635, 0.6189], ["Y", 0.5233, 0.5754, 0.4899], ["O", 0.2987, 0.7055, 0.6736], ["Al", 0.5198, 0.1812, 0.3107], ["Al", 0.6645, 0.1426, 0.7034], ["O", 0.6762, 0.8316, 0.4687], ["O", 0.1039, 0.6182, 0.5715], ["Al", 0.9496, 0.4629, 0.5905], ["O", 0.04, 0.3783, 0.3811], ["O", 0.2669, 0.8481, 0.3311], ["O", 0.3983, 0.3516, 0.4924], ["O", 0.0409, 0.3701, 0.6054], ["O", 0.2692, 0.3239, 0.2795], ["Al", 0.7581, 0.0877, 0.8229], ["O", 0.3752, 0.6422, 0.5246], ["H", 0.0717, 0.8298, 0.2118], ["H", 0.5798, 0.027, 0.2471], ["H", 0.0897, 0.5924, 0.2431], ["H", 0.8831, 0.9134, 0.2488], ["H", 0.7464, 0.6825, 0.8572], ["H", 0.2826, 0.0445, 0.896], ["H", 0.8069, 0.8905, 0.9078], ["H", 0.0122, 0.113, 0.8982]]}, "definitions": "The barrier for holes is the channel's valence edge less the insulator's, and that for electrons is the insulator's conduction edge less the channel's. By our own rule, the glass's valence edge passes over one filled level for every 20 anions, which in oxides usually puts it 0.2 to 0.7 eV under the highest, and with nitrogen can put it further. Its conduction edge passes over up to as many empty levels that are spread over fewer than ten atoms.", "run_times": ["r²SCAN and HSE06 on the channel in our DFT code, 2 runs (3 to 12 atoms): 24 to 45 s each on 16 vCPUs (AMD EPYC, Intel Xeon).", "melt, quench and vibrations of the glass with PET-MAD, 6 runs (115 atoms): 1,015 to 2,264 s each on 4 vCPUs (AMD EPYC, Intel Xeon).", "r²SCAN relaxation of the glass in our DFT code, 6 runs (115 atoms): 102 to 998 s each on 16 vCPUs (AMD EPYC, Intel Xeon).", "levels of the glass in our DFT code, once with HSE06 and twice with dielectric-dependent PBE0, 6 runs (115 atoms): 194 to 282 s each on 16 vCPUs (AMD EPYC, Intel Xeon).", "melt and quench of the film with PET-MAD, 16 runs (147 atoms): 1,697 to 2,931 s each on 4 vCPUs (AMD EPYC).", "relaxation of the sheet on the film with PET-MAD and D3, 16 runs (183 atoms): 533 to 839 s each on 4 vCPUs (AMD EPYC).", "r²SCAN+rVV10 relaxation of the stack in our DFT code, 16 runs (183 atoms): 62 to 148 s each on 16 vCPUs (AMD EPYC, Intel Xeon)."]}